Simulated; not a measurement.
{"formula": "Sc4GaAsSe2", "space_group": "P2/m", "property": "orbital make-up of the electronic states", "method": {"name": "r²SCAN, with Löwdin's projections of the states", "program": "our DFT code", "known_error": "In our tests on 61 crystals, our DFT code and VASP agreed within 0.05 eV on a centre and 1 point on a share nine times in ten, but another choice of orbitals often changes a share by 10 to 60% of itself, and typically moves a centre by 0.1 eV, or by 0.3 for an early metal's d and 0.7 for a metal's p."}, "notes": ["Our DFT code projects the states on free atoms' orbitals, made orthogonal by Löwdin's method, and our own script averages over energy, so counts and shares are approximate.", "A shell's centre is the mean energy of the middle 80% of its filled states, over all its element's atoms, and its marks are the means around their 10% and 90% points. Its count includes its share of the bonds, so a formally empty shell has one too.", "Energies are from the Fermi level, and states are counted down to −17 eV. A shell may have gaps between its marks, so its centre is a mean and needn't be a level. Weight in a distant band can pull a mark far out, and the centre too.", "Densities of states are of both spins, and are converged to about 5%, except beside narrow peaks and in dips. Those at the Fermi level are averaged over about 0.1 eV, so beside a steep edge they take in its tail.", "The rest of the states lies in shells that aren't named, such as most elements' outer s, or in no orbital, as between the atoms. Most metals' empty p shells aren't projected on, so their neighbours' counts and shares take in part of that weight.", "The d shell of Sc is wide enough to take in part of the neighbours' states, so its weight in the filled states and at the Fermi level can be too high.", "These states are calculated without spin–orbit coupling, which would split Se 4p."], "values": {"filled_shells": {"Sc 3d": {"electrons_per_atom": 1.8, "centre_eV": -2.56, "lower_mark_eV": -7.2, "upper_mark_eV": -0.4}, "Ga 4s": {"electrons_per_atom": 1.3, "centre_eV": -6.17, "lower_mark_eV": -7.1, "upper_mark_eV": -4.3}, "Ga 4p": {"electrons_per_atom": 2.6, "centre_eV": -1.39, "lower_mark_eV": -4.7, "upper_mark_eV": -0.5}, "As 4s": {"electrons_per_atom": 1.6, "centre_eV": -11.29, "lower_mark_eV": -11.5, "upper_mark_eV": -10.2}, "As 4p": {"electrons_per_atom": 4.1, "centre_eV": -3.1, "lower_mark_eV": -4.8, "upper_mark_eV": -2.0}, "Se 4p": {"electrons_per_atom": 4.8, "centre_eV": -4.5, "lower_mark_eV": -5.8, "upper_mark_eV": -3.2}}, "states_at_the_fermi_level_per_eV_per_atom": 0.24, "mean_states_per_eV_per_atom_in_ranges_from_the_fermi_level": {"−1.5 to 0 eV": 0.47, "−0.3 to 0 eV": 0.26, "0 to 0.3 eV": 0.24, "0 to 1.5 eV": 0.52}, "shares_at_the_fermi_level_percent": {"Sc 3d": 72, "Ga 4p": 17, "Se 4p": 5, "As 4p": 3, "the rest": 4}, "states_at_the_fermi_level_per_eV_per_atom_of_its_element": {"Sc 3d": 0.34, "Ga 4s": 0.002, "Ga 4p": 0.33, "As 4s": 0.001, "As 4p": 0.051, "Se 4p": 0.047}}, "structure": {"cell": {"a": 6.752, "b": 3.802, "c": 6.814, "beta": 108.71}, "sites": [["Sc", "2m", 0.2513, 0, 0.7647], ["Sc", "2n", 0.2487, 0.5, 0.2435], ["Ga", "1a", 0, 0, 0], ["As", "1e", 0.5, 0.5, 0], ["Se", "1f", 0, 0.5, 0.5], ["Se", "1g", 0.5, 0, 0.5]], "relaxed_in": "r²SCAN", "starting_structure": "a calculated one from the Alexandria database"}, "ground_state": {"method": "r²SCAN", "program": "our DFT code", "energy_above_hull_meV_per_atom": 55, "magnetic_order": "none"}, "notes_on_the_results": {"notes": ["Within 1.5 eV of the Fermi level the density of states, per eV and atom and averaged over about 0.1 eV, is highest (1.06) at the upper end of that range. Within 1.5 eV of the Fermi level it is lowest (0.19) at the lower end of that range."]}, "run_times": {"this_property": ["Our DFT code, r²SCAN single point with density of states (8 atoms, 324 k-points, 1,870-point k-mesh for the density of states): 31 s on 16 vCPUs (AMD EPYC)."]}}